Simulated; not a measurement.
{"formula": "YPtAl4", "space_group": "Cmcm", "property": "electric field gradients and quadrupole couplings", "method": {"name": "r²SCAN", "program": "dft", "known_error": "These runs use's own PAW data, which differ from the ground state's."}, "notes": ["The gradients are for atoms at rest. Vzz is the tensor's principal value of largest size. A coupling is the size of eQVzz/h, for the isotope's tabulated quadrupole moment Q (Stone, IAEA, INDC(NDS)-0833, 2021). A site's number counts its element's sites in the structure's order.", "Spin–orbit coupling is left out, which can move the gradients at and beside Pt. In our tests it moved some heavy elements' by next to nothing, and Bi's in Bi₂Se₃ by over half.", "We haven't compared a gradient at Pt with measurement, so the known error doesn't cover it."], "caution": "Some of these results are doubtful; see the notes after them.", "values": {"sites": {"Y": {"Vzz_1e21_V_per_m2": 6.13, "asymmetry": 0.27}, "Pt": {"Vzz_1e21_V_per_m2": 9.2, "asymmetry": 0.76, "Vzz_axis": "along c"}, "Al1": {"Vzz_1e21_V_per_m2": -1.87, "asymmetry": 0.91, "isotope": "27Al", "quadrupole_coupling_size_MHz": 6.61, "highest_NQR_line_MHz": 1.77}, "Al2": {"Vzz_1e21_V_per_m2": -4.38, "asymmetry": 0.06, "isotope": "27Al", "quadrupole_coupling_size_MHz": 15.5, "highest_NQR_line_MHz": 4.66}, "Al3": {"Vzz_1e21_V_per_m2": 2.02, "asymmetry": 0.64, "isotope": "27Al", "quadrupole_coupling_size_MHz": 7.17, "highest_NQR_line_MHz": 2.01}}}, "structure": {"cell": {"a": 4.174, "b": 15.565, "c": 6.773}, "sites": [["Y", "4c", 0, 0.3807, 0.25], ["Pt", "4c", 0, 0.7249, 0.25], ["Al", "4a", 0, 0, 0], ["Al", "4c", 0, 0.569, 0.25], ["Al", "8f", 0, 0.1836, 0.0525]], "relaxed_in": "r²SCAN", "starting_structure": "a calculated one from the Alexandria database"}, "ground_state": {"method": "r²SCAN", "program": "dft", "energy_above_hull_meV_per_atom": 60, "magnetic_order": "none"}, "notes_on_the_results": {"notes": ["By Löwdin's projections in the DFT code, Pt's d orbitals hold 9.02 electrons, and dxy + dx²−y² − (dxz + dyz)/2 − dz² is −0.01, with z along the axis of Vzz. These counts move charge from anions to cations, so they compare only between sites with like neighbours, and to about 0.03 electron. A positive imbalance makes Vzz more positive, but uneven p orbitals, which aren't counted, often outweigh it.", "The gradient at Pt is what is left of large parts that cancel.", "At Y, Al1, Al2 and Al3, a coarser mesh of k-points may change the gradient by up to a quarter, or by 0.04 × 10²¹ V/m² where it is small.", "Where the asymmetry is near 1, Vzz's sign and axis say little."]}, "run_times": {"this_property": ["r²SCAN single point with electric field gradients (12 atoms, 800 k-points): 24 s on 4 vCPUs (Intel Xeon).", "r²SCAN single point with electric field gradients on a coarser k-mesh as a check (12 atoms, 384 k-points): 31 s on 4 vCPUs (Intel Xeon).", "r²SCAN single point (12 atoms, 384 k-points): 26 s on 4 vCPUs (AMD EPYC).", "Together these used 5.4 vCPU-minutes."]}}